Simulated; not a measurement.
{"formula": "C16H17BrO4", "space_group": "P2_1", "property": "band gap", "method": {"name": "HSE06, without phonons or spin–orbit coupling, but for the values that name the coupling", "program": "dft", "known_error": "In our tests on crystals of molecules or rare-gas atoms, HSE06's gap was 2 to 4.6 eV narrower than our G₀W₀'s and 3.8 narrower than one measured band gap, though 0.3 above one edge of absorption."}, "notes": ["HSE06's band edges were sought on its k-mesh, at points where the ground state's bands lie at or near their edges, and where its own levels pointed to a narrower gap. So a place that symmetry doesn't fix is usually taken from those bands, and is only rough.", "Coordinates of k are in the reciprocal axes of the conventional cell."], "structure": {"cell": {"a": 11.144, "b": 6.892, "c": 11.193, "beta": 117.78}, "sites": [["C", "2a", 0.0316, 0, 0.4236], ["C", "2a", 0.03, 0.6981, 0.9375], ["C", "2a", 0.0312, 0.6767, 0.0614], ["C", "2a", 0.0994, 0.4889, 0.7075], ["C", "2a", 0.1408, 0.6832, 0.787], ["C", "2a", 0.1501, 0.6183, 0.1722], ["C", "2a", 0.1463, 0.6633, 0.9241], ["C", "2a", 0.2668, 0.052, 0.5078], ["C", "2a", 0.264, 0.6036, 0.0367], ["C", "2a", 0.2669, 0.5802, 0.1614], ["C", "2a", 0.2746, 0.7228, 0.7879], ["C", "2a", 0.2929, 0.0536, 0.8903], ["C", "2a", 0.306, 0.571, 0.7302], ["C", "2a", 0.3627, 0.0828, 0.4493], ["C", "2a", 0.35, 0.9029, 0.8331], ["C", "2a", 0.4266, 0.528, 0.7127], ["H", "2a", 0.0602, 0.2028, 0.9299], ["H", "2a", 0.0629, 0.2407, 0.1501], ["H", "2a", 0.0664, 0.7946, 0.73], ["H", "2a", 0.086, 0.3741, 0.7676], ["H", "2a", 0.1896, 0.0886, 0.8137], ["H", "2a", 0.2861, 0.9975, 0.9782], ["H", "2a", 0.2733, 0.1657, 0.5783], ["H", "2a", 0.2828, 0.9124, 0.5587], ["H", "2a", 0.3433, 0.2212, 0.396], ["H", "2a", 0.3562, 0.5745, 0.03], ["H", "2a", 0.3593, 0.5316, 0.2471], ["H", "2a", 0.3557, 0.1836, 0.9177], ["H", "2a", 0.3525, 0.9664, 0.379], ["H", "2a", 0.3978, 0.5173, 0.6051], ["H", "2a", 0.467, 0.0835, 0.5306], ["H", "2a", 0.5023, 0.641, 0.7588], ["H", "2a", 0.4678, 0.3866, 0.758], ["O", "2a", 0.0451, 0.9605, 0.5342], ["O", "2a", 0.1303, 0.054, 0.3956], ["O", "2a", 0.2096, 0.4319, 0.6822], ["O", "2a", 0.4529, 0.9376, 0.822], ["Br", "2a", 0.1481, 0.5752, 0.3395]], "relaxed_in": "r²SCAN+rVV10", "starting_structure": "a measured one from the Crystallography Open Database"}, "values": {"band_gap_eV": 4.41, "gap_type": "direct", "valence_top_at": "near k = (0.33, 0, 0.33)", "conduction_bottom_at": "near k = (0.33, 0, 0.33)", "least_direct_gap_eV": 4.41, "band_gap_with_spin_orbit_eV": 4.41}, "ground_state": {"method": "r²SCAN+rVV10", "program": "dft", "energy_above_hull_meV_per_atom": 208, "band_gap_eV": 3.51, "magnetic_order": "none"}, "notes_on_the_results": {"notes": ["The valence bands are as high at the zone-boundary point k = (0.5, 0, 0), to within 0.01 eV.", "Spin–orbit coupling doesn't change the gap in r²SCAN on this structure, and so is taken not to change HSE06's.", "The remaining notes are on the crystal's structure and ground state.", "Its volume ends 9% smaller and its cell's b ends 6% shorter than in the measured structure from which it began. The calculation leaves out thermal and zero-point expansion."]}, "run_times": {"this_property": ["HSE06 single point with band energies (76 atoms, 9 k-points, bands at 9 k-points): 1.8 min on 16 vCPUs (Intel Xeon).", "r²SCAN single point, 2 runs (76 atoms): 17 s (12 k-points) and 33 s (48 k-points) on 16 vCPUs (Intel Xeon).", "r²SCAN single point with band energies, 2 runs (76 atoms, 12 k-points): 51 s (bands at 60 k-points) and 53 s (bands at 34 k-points) on 16 vCPUs (Intel Xeon).", "r²SCAN+SOC single point with band energies (76 atoms, 12 k-points, with a search for the band edges over many further k-points): 9.2 min on 16 vCPUs (Intel Xeon).", "Together these used 3.6 vCPU-hours.", "Of these, the runs added for a study of the band edges with spin–orbit coupling (methods run: r²SCAN, r²SCAN+SOC) used 3.1 vCPU-hours.", "A calculation may also rest on runs that weren't added for it."]}}